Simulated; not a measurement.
{"formula": "InSe3", "space_group": "P1", "property": "point defect", "of": {"defect": "Cl on Se's site", "site": ["Se", "1a", 0.5559, 0.9015, 0.8641]}, "method": {"name": "HSE06 supercell at one k-point, with the atoms held where r²SCAN+rVV10 left them after a search in PBEsol, and corrected for its size", "program": "VASP 6.6.1, with our DFT code for the band gap and the permittivities, and pydefect 0.10.1 for the correction"}, "notes": ["Only the nearest neighbours are listed, so longer bonds may be left out."], "caution": "The crystal's structure or ground state is in some doubt; see the notes after the results.", "values": {"host_band_gap_eV": 1.4, "stable_charges": [1, -1], "transition_levels": [{"charges": "+1/-1", "above_valence_band_eV": 1.07, "below_conduction_band_eV": 0.34}]}, "structure": {"cell": {"a": 4.102, "b": 7.622, "c": 8.078, "alpha": 67.22, "beta": 84, "gamma": 81}, "sites": [["In", "1a", 0, 0, 0], ["In", "1a", 0.4339, 0.4613, 0.7293], ["Se", "1a", 0.2597, 0.8247, 0.5396], ["Se", "1a", 0.4144, 0.5359, 0.2465], ["Se", "1a", 0.4706, 0.2672, 0.5252], ["Se", "1a", 0.5559, 0.9015, 0.8641], ["Se", "1a", 0.9059, 0.3609, 0.9621], ["Se", "1a", 0.9793, 0.7258, 0.347]], "relaxed_in": "r²SCAN+rVV10", "starting_structure": "a calculated one from the Alexandria database"}, "ground_state": {"method": "r²SCAN+rVV10", "program": "our DFT code", "energy_above_hull_meV_per_atom": 85, "magnetic_order": "none"}, "notes_on_the_results": {"notes": ["Charges from +1 to −1 were calculated, in a supercell of 48 atoms whose images lie 10.9 Å apart. There, at one mean-value k-point, away from Γ, VASP relaxed 14 defect structures with PBEsol, and then, with r²SCAN+rVV10, the best at each charge that the defect held. A relaxation stops, often at its first step in the second functional, once it is predicted to gain under 4 meV more in the first or 8 meV in the second, and that gain is counted. One that runs out of steps may have up to 50 meV left. The size correction (after Kumagai and Oba) uses a static permittivity of 8.7 to 19.7 by axis. Of three sites it is on the one that is lowest at a charge of +1, by 0.43 and 0.72 eV in PBEsol. Its other charges were started only there, and on another site its levels may differ. Of the six sites that Se has, only three were calculated.", "VASP then ran HSE06 on four of the defect's structures and on the perfect cell, with the atoms held. Those are the states that were stable in r²SCAN or might become so, and the hybrid hasn't tested any other charge. The valence-band top is the perfect cell's highest level, moved by r²SCAN's step from its k-point to the true top, and the gap of 1.4 eV is HSE06's by our DFT code.", "As the Fermi level rises through the gap, the defect's charge goes from +1 to −1. (+1/−1) lies 1.07 eV above the valence-band top and 0.34 eV below the conduction-band bottom. It takes more than one electron at once (negative U), and there the charge 0 lies 0.21 eV higher.", "Counting from the valence-band top, the study from r²SCAN+rVV10's energies, in the same gap, has (+1/−1) at 0.97 eV.", "At a charge of +1, it has 2 In at 2.57 Å and 1 Se at 3.19 Å, where Se had 2 In at 2.56 Å and 1 Se at 3.06 Å, and lies 0.4 Å off the site. At a charge of −1, it has 1 In at 2.47 Å and 1 Se at 3.20 Å, where Se had 2 In at 2.56 Å and 1 Se at 3.06 Å (of which 1 In is now 3.07 Å away), and lies 0.7 Å off the site, and one In atom has moved 1.1 Å away from the defect's site.", "The remaining notes are on the crystal's structure and ground state.", "Another structure of this formula, one from Alexandria in space group P1 too but with its atoms arranged differently, lies 22 meV per atom below the crystal.", "At its size, the gap in r²SCAN+rVV10 is typically 20 to 40% too narrow, by our tests, and can be under half the real one."], "on_the_method": {"known_error": "Twenty donors' levels were 0.13 eV from measured ones on average, but the eight deeper than 0.1 eV were 0.3 off and the worst 1.2."}}, "run_times": {"this_property": ["Our DFT code, r²SCAN single point (8 atoms, 48 k-points): 16 s on 4 vCPUs (AMD EPYC).", "Our DFT code, r²SCAN single point (8 atoms, 180 k-points): 14 s on 16 vCPUs (AMD EPYC).", "Our DFT code, r²SCAN single point with band energies (8 atoms, 96 k-points, bands at 298 k-points): 22 s on 16 vCPUs (AMD EPYC).", "Our DFT code, r²SCAN single point with band energies (8 atoms, 96 k-points, bands at 22 k-points): 32 s on 4 vCPUs (AMD EPYC).", "Our DFT code, HSE06 single point with band energies (8 atoms, 72 k-points, bands at 5 k-points): 6.3 min on 16 vCPUs (Intel Xeon).", "Our DFT code, r²SCAN single point with band energies (8 atoms, 96 k-points, bands at 4 k-points): 28 s on 4 vCPUs (Intel Xeon).", "Our DFT code, r²SCAN DFPT Γ-point phonons, permittivity and Born charges with their ground state (8 atoms, 96 k-points, further k-points of its own for the field's response): 4.1 min on 16 vCPUs (Intel Xeon).", "pydefect, finite-size charge corrections, 21 runs: 2 to 3 s each on 4 vCPUs, summing to 44 s.", "Its runs, timed or not, include those on the perfect crystal, and the semilocal search for the defect's structures."]}}